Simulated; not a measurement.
{"formula": "NaAsS2", "space_group": "P2_1/c", "property": "relaxed structure and ground state", "method": {"name": "MS2", "program": "VASP 6.6.1", "in_general": "The crystal is relaxed with density functional theory in VASP, a plane-wave PAW code, using MS2, a meta-GGA functional, with spin. DFT starts from a learned potential's guess (PET-MAD or PET-OMat) where that lies near the starting structure, and from the starting structure too where the guess goes far. A few collinear magnetic orders are tried wherever a moment survives, and the relaxation keeps the starting symmetry unless such an order lowers it. All this is at 0 K, for perfectly ordered crystals, without zero-point energy, spin–orbit coupling, a Hubbard U or long-range dispersion forces. VASP gives the energies, forces and stresses, and our own optimiser moves the atoms and the cell, with the stress corrected for the finite cutoff. In our tests, runs on one structure settled in states up to 0.17 eV per atom apart, and volumes were up to 8% too small."}, "structure": {"cell": {"a": 5.852, "b": 11.518, "c": 5.56, "beta": 90.55}, "sites": [["Na", "4e", -0.0041, 0.1248, 0.2612], ["As", "4e", 0.4422, 0.1443, 0.7484], ["S", "4e", 0.0742, 0.126, 0.7624], ["S", "4e", 0.4961, 0.6617, 0.1647]], "relaxed_in": "MS2", "starting_structure": "a measured one from the Crystallography Open Database", "before_relaxation": {"space_group": "P2_1/c", "cell": {"a": 5.859, "b": 11.291, "c": 5.569, "beta": 92.95}, "sites": [["Na", "4e", 0.0095, 0.1246, 0.2687], ["As", "4e", 0.4606, 0.1416, 0.7779], ["S", "4e", 0.0922, 0.1242, 0.7753], ["S", "4e", 0.4768, 0.6607, 0.1303]]}}, "values": {"volume_Å3_per_atom": 23.42, "density_g_per_cm3": 2.87, "formation_energy_eV_per_atom": -0.687, "band_gap_eV": 1.59, "least_direct_gap_eV": 1.59, "magnetic_order": "none"}, "measured": ["Measured at an unlisted temperature: a = 5.859 Å, b = 11.291 Å, c = 5.569 Å and β = 92.95° (Palazzi and Jaulmes, Acta Crystallographica B 33, 908, 1977; COD 2107325). The relaxed volume is 1.9% larger. In the measured cell, the relaxed fractional coordinates put every atom within 0.22 Å of its measured place."], "notes_on_the_results": {"notes": ["Relaxed NaAsS₂: space group P2_1/c, 16 atoms in the primitive cell, 23.42 Å³ per atom, 2.87 g/cm³", "Neighbours: Na has 6 S at 2.82 to 3.03 Å [NaS₆ octahedron, angles 73 to 108°]. As has 3 S (1 at 2.17, 1 at 2.31 and 1 at 2.34 Å) [AsS₃ trigonal pyramid]. S1 has 1 As at 2.17 Å and 4 Na (2 at 2.82, 1 at 2.91 and 1 at 2.92 Å). S2 has 2 As at 2.31 and 2.34 Å (105° apart) and 2 Na at 2.94 and 3.03 Å. The shortest Na–Na distance is 3.91 Å.", "DFT ends in this structure both from the starting structure and from a learned potential's guess.", "Formation energy: −0.687 eV per atom, from bcc Na (space group Im-3m), grey As (space group R-3m) and orthorhombic S₈ (space group Fddd).", "Magnetism: no moments survive from a start with parallel spins.", "Band gap (MS2): 1.59 eV, direct, at the zone-boundary point k = (0.5, 0, 0). Here k is in the reciprocal axes of the conventional cell."]}, "run_times": {"this_calculation": ["VASP, MS2 single point, 2 runs (16 atoms, 16 k-points, spin-polarised, light settings): 6.4 to 6.6 min each on 4 vCPUs (AMD EPYC).", "VASP, MS2 single point (16 atoms, 60 k-points): 3.2 min on 16 vCPUs (Intel Xeon).", "The learned potential PET-OMat, finite-difference Hessian to precondition DFT's relaxation, 3 runs (16 atoms): 8 to 9 s each on 4 vCPUs, summing to 26 s.", "VASP, MS2 relaxation, 3 runs (16 atoms): from 6.3 min (8 k-points, 5 steps) to 14 min (18 k-points, 11 steps) on 16 vCPUs, summing to 34 min.", "VASP, MS2 single point with band energies (16 atoms, 24 k-points, bands at 82 k-points): 8.8 min on 16 vCPUs (Intel Xeon).", "Together these used 13 vCPU-hours."]}}